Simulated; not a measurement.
{"formula": "CrVO3", "space_group": "C2", "property": "relaxed structure and formation energy", "method": {"name": "r²SCAN+U (U = 1 eV on Cr and 1 eV on V)", "program": "dft", "known_error": "On oxides and halides with a U in our tests, it missed measured formation enthalpies by 0.03 eV per atom and volumes by 1% on average. Its competing phases and elements may have used any of our builds. Put on one zero, their energies agreed within 0.13 meV per atom in nine of ten, but about one magnetic run in fifty ended in another state."}, "notes": ["A learned potential took the relaxation's first steps, and DFT finished it. No distortion of lower symmetry was looked for, except any that an order of spins or orbitals brings, so the crystal may be unstable against one.", "The hull is built from a list of measured and predicted phases of these elements, in the same method. Most of those were relaxed by a learned potential and then loosely by DFT, which in a few left the potential's cell as it was.", "The energies of the metals with a U, and of O₂, F₂ and Cl₂, each have a shift that is fitted to measured formation enthalpies.", "A label such as Cr1 counts that element's sites, in the structure's order.", "The formation energy is relative to Cr's fitted energy, V's fitted energy and O₂'s fitted energy.", "The relaxed crystal is itself among the listed phases, one from the Materials Project.", "In our tests on oxides, the gap in r²SCAN with a U missed measured ones by 0.5 eV on average, and was about as often too wide as too narrow.", "r²SCAN+U can choose the wrong magnetic order, or give one to a crystal that really has none."], "caution": "Some of these results are doubtful; see the notes after them.", "structure": {"cell": {"a": 9.583, "b": 5.006, "c": 8.656, "beta": 106.99}, "sites": [["Cr", "4c", 0.1043, 0, 0.1984], ["Cr", "4c", 0.1462, 0.0049, 0.5491], ["V", "4c", 0.0982, 0.5036, 0.6997], ["V", "4c", 0.1503, 0.4959, 0.0506], ["O", "2a", 0, 0.1854, 0], ["O", "2b", 0, 0.7038, 0.5], ["O", "4c", 0.0019, 0.1553, 0.347], ["O", "4c", -0.0005, 0.6569, 0.1507], ["O", "4c", 0.2518, 0.8528, 0.0986], ["O", "4c", 0.2486, 0.3119, 0.2509], ["O", "4c", 0.251, 0.3519, 0.5975]], "relaxed_in": "r²SCAN+U (U = 1 eV on Cr and 1 eV on V)", "before_relaxation": {"source": "a calculated one from the Materials Project", "space_group": "C2", "cell": {"a": 9.569, "b": 5.05, "c": 8.645, "beta": 107.72}, "sites": [["Cr", "4c", 0.1029, 0, 0.2009], ["Cr", "4c", 0.1492, 0.0045, 0.5505], ["V", "4c", 0.0973, 0.5042, 0.7023], ["V", "4c", 0.1496, 0.495, 0.0455], ["O", "2a", 0, 0.189, 0], ["O", "2b", 0, 0.7042, 0.5], ["O", "4c", 0.0006, 0.1548, 0.3476], ["O", "4c", 0.0026, 0.6572, 0.1532], ["O", "4c", 0.2481, 0.8487, 0.0966], ["O", "4c", 0.2492, 0.3066, 0.2494], ["O", "4c", 0.2489, 0.3532, 0.5966]]}}, "values": {"formation_energy_eV_per_atom": -2.439, "energy_above_hull_meV_per_atom": 7, "band_gap_eV": 1.38, "gap_is_direct": false, "least_direct_gap_eV": 1.42, "density_g_per_cm3": 5.05, "volume_Å3_per_atom": 9.93, "magnetic_order": "antiferromagnetic", "kind_of_order_is_decided_in_this_method": true, "net_moment_μB_per_formula_unit": 0.0, "dimensions_of_bonding": 3, "is_polar": true, "nearest_neighbours_Å": {"V–O": 1.94, "Cr–O": 1.95}, "neighbours": {"Cr1 and Cr2": "6 O at 1.95 to 2.05 Å [CrO₆ octahedron, angles 81 to 99°]", "V1 and V2": "6 O at 1.94 to 2.09 Å [VO₆ octahedron, angles 79 to 102°]", "O1": "2 Cr at 1.95 Å and 2 V at 2.08 Å", "O2 and O6": "2 V at 1.95 to 2.09 Å and 2 Cr at 1.98 to 2.05 Å", "O3 and O7": "1 V at 1.97 to 2.06 Å and 3 Cr at 1.97 to 2.04 Å", "O4 and O5": "3 V at 1.94 to 2.07 Å and 1 Cr at 1.97 to 2.00 Å"}, "shortest_distances_of_other_pairs_Å": {"Cr–Cr": 2.68, "Cr–V": 2.73, "V–V": 2.75}, "lowest_mixture_of_other_formulas": [{"formula": "Cr2O3", "space_group": "R-3c", "share_of_atoms": 0.5, "formation_energy_eV_per_atom": -2.375, "structure_is_from": "the Materials Project"}, {"formula": "V2O3", "space_group": "C2/c", "share_of_atoms": 0.5, "formation_energy_eV_per_atom": -2.517, "structure_is_from": "the Materials Project"}], "energy_above_that_mixture_meV_per_atom": 7}, "notes_on_the_results": {"notes": ["Through its 6 O, Cr1 shares a face with 1 V, edges with 1 Cr and 2 V, and corners with 4 Cr (Cr–O–Cr 123 to 135°) and 5 V. Through its 6 O, Cr2 shares a face with 1 Cr, edges with 1 Cr and 2 V, and corners with 5 Cr (Cr–O–Cr 121 to 135°) and 4 V. Through its 6 O, V1 shares a face with 1 Cr, edges with 2 Cr and 1 V, and corners with 5 Cr and 4 V (V–O–V 119 to 132°). Through its 6 O, V2 shares a face with 1 V, edges with 2 Cr and 1 V, and corners with 4 Cr and 5 V (V–O–V 119 to 132°).", "Another structure of this formula, one from the Materials Project in space group R3c, lies 1 meV per atom above the crystal, which counts as a tie, and has nearly the same volume.", "In rougher runs, whose k-points may differ, another magnetic order lies only 0.5 meV per Cr or V atom above the one that is given, and has a gap in r²SCAN+U that is about 0.4 eV narrower.", "Occupations of the d shells' natural orbitals, out of 1 for each spin, with U = 1 eV on Cr and 1 eV on V: Cr1, majority 0.98 × 2, 0.97, 0.33, 0.32 and minority 0.24, 0.23, 0.11, 0.09 × 2; Cr2, majority 0.98 × 2, 0.97, 0.32, 0.31 and minority 0.24, 0.23, 0.10, 0.09, 0.08; V1, majority 0.97, 0.95, 0.26, 0.24, 0.15 and minority 0.22, 0.21, 0.11, 0.08 × 2; V2, majority 0.96 × 2, 0.27, 0.23, 0.17 and minority 0.23, 0.21, 0.12, 0.08 × 2.", "The electrons with a U may settle in several states, and this is the lowest that a search found in this cell.", "The band gap is indirect, from a point near k = (0.18, 0.07, 0.15) to a point near k = (0.07, 0.36, −0.01). The least direct gap lies at the zone-boundary point k = (0.5, 0.5, 0). Here k is in the reciprocal axes of the conventional cell."]}, "run_times": {"relaxation_and_ground_state": ["The learned potential PET-OMat, first guess at the structure, which DFT may not use (20 atoms): 12 s on 4 vCPUs (AMD EPYC).", "r²SCAN+U single point, 13 runs (20 atoms): from 38 s (64 k-points, light settings) to 2.0 min (64 k-points, spin-polarised) on 4 vCPUs (Intel Xeon), summing to 15 min.", "r²SCAN+U single point, 57 runs (spin-polarised): from 13 s (20 atoms, 64 k-points, light settings) to 3.0 min (20 atoms, 240 k-points) on 16 vCPUs, summing to 32 min.", "r²SCAN+U search for the lowest filling of the orbitals, 2 runs (20 atoms, 15 k-points, spin-polarised, light settings): 65 s to 4.2 min each on 4 vCPUs (Intel Xeon).", "r²SCAN+U relaxation, 6 runs (spin-polarised, 6 steps): from 31 s (20 atoms, 64 k-points) to 2.0 min (40 atoms, 54 k-points) on 16 vCPUs (Intel Xeon), summing to 5.7 min.", "r²SCAN+U single point with band energies, 3 runs (20 atoms, 240 k-points, spin-polarised): from 96 s (bands at 45 k-points) to 2.8 min (bands at 181 k-points) on 16 vCPUs (Intel Xeon), summing to 6.3 min.", "Together these used 13 vCPU-hours."]}}